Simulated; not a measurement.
{"formula": "BaEu2ZnO5", "space_group": "Pnma", "property": "magnetic order and moments", "units": {"net spin moment": "μB per formula unit", "spin moment of Eu": "μB"}, "notes": ["An atom's calculated moment is the spin within a sphere whose radius is about 0.4 of its shortest bond. That isn't what is measured: in an ionic crystal it leaves out part of the ion's spin, a tenth in one test. So no difference from a measured moment is worked out.", "The measured volume is a single paper's, mostly at room temperature, and other papers' can differ from it by 1 or 2%.", "A ground state's magnetic order is among collinear orders.", "A ground state's net spin moment is of the spins alone.", "A ground state's spin moment of Eu is of the spin within an atomic sphere.", "A hybrid's magnetic order is among a few collinear orders from r²SCAN's search.", "The starting structure is a measured one from the Crystallography Open Database, with 36 atoms in the primitive cell.", "Each ground state has the lowest of a few collinear magnetic orders, which needn't be the real crystal's.", "A method without structure_from relaxed the crystal itself. Its time sums all of its runs on this crystal, with any search of magnetic orders. A method with structure_from starts from that ground state, whose runs its time leaves out, and so does one with relaxed_again_from, which then relaxes the crystal by its own method. Runs on elements and free atoms, which many crystals share, are mostly left out too. Machines differ, so like runs' times can differ severalfold. K-points are counted before symmetry."], "notes_on_several_methods": [{"methods": ["LDA", "BLYP", "PBE", "PBEsol", "revPBE", "RPBE", "PBE+D3", "revPBE+D3"], "note": "The ground state's runs didn't search the filling of the open d or f shell, so a state of lower energy, perhaps with a gap, may have been missed."}], "calculated": {"the local density approximation": [{"method": "LDA", "program": "dft", "values": {"magnetic order": "ferromagnetic", "net spin moment": 12.0, "spin moment of Eu": 5.97}, "volume_above_measured_percent": -5.6, "vCPU_hours": 4.6, "longest_run": "LDA single point with band energies (36 atoms, 180 k-points, bands at 4 k-points, spin-polarised): 3.1 min on 16 vCPUs (Intel Xeon)"}], "GGAs": [{"method": "BLYP", "program": "dft", "values": {"magnetic order": "ferromagnetic", "net spin moment": 12.0, "spin moment of Eu": 6.04}, "volume_above_measured_percent": 6.9, "vCPU_hours": 3.8, "longest_run": "BLYP relaxation (36 atoms, 105 k-points, spin-polarised, 7 steps): 90 s on 16 vCPUs (Intel Xeon)"}, {"method": "PBE", "program": "dft", "values": {"magnetic order": "ferromagnetic", "net spin moment": 12.0, "spin moment of Eu": 6.03}, "volume_above_measured_percent": 2.5, "vCPU_hours": 5.4, "longest_run": "PBE relaxation (72 atoms, 90 k-points, spin-polarised, 6 steps): 4.4 min on 16 vCPUs (AMD EPYC)"}, {"method": "PBEsol", "program": "dft", "values": {"magnetic order": "ferromagnetic", "net spin moment": 12.0, "spin moment of Eu": 6.0}, "volume_above_measured_percent": -2.3, "vCPU_hours": 4.1, "longest_run": "PBEsol relaxation (72 atoms, 54 k-points, spin-polarised, 4 steps): 1.7 min on 16 vCPUs (AMD EPYC)"}, {"method": "revPBE", "program": "dft", "values": {"magnetic order": "ferromagnetic", "net spin moment": 12.0, "spin moment of Eu": 6.05}, "volume_above_measured_percent": 5.2, "vCPU_hours": 5.0, "longest_run": "revPBE relaxation (72 atoms, 90 k-points, spin-polarised, 7 steps): 3.6 min on 16 vCPUs (AMD EPYC)"}, {"method": "RPBE", "program": "dft", "values": {"magnetic order": "ferromagnetic", "net spin moment": 12.0, "spin moment of Eu": 6.06}, "volume_above_measured_percent": 6.3, "vCPU_hours": 5.5, "longest_run": "RPBE relaxation (72 atoms, 90 k-points, spin-polarised, 7 steps): 7.1 min on 16 vCPUs (AMD EPYC)"}], "GGAs with dispersion forces": [{"method": "PBE+D3", "program": "dft", "values": {"magnetic order": "ferromagnetic", "net spin moment": 12.0, "spin moment of Eu": 6.02}, "volume_above_measured_percent": 0.1, "vCPU_hours": 4.5, "longest_run": "PBE+D3 single point with band energies (36 atoms, 180 k-points, bands at 107 k-points, spin-polarised): 2.1 min on 16 vCPUs (AMD EPYC)"}, {"method": "revPBE+D3", "program": "dft", "values": {"magnetic order": "ferromagnetic", "net spin moment": 12.0, "spin moment of Eu": 6.03}, "volume_above_measured_percent": 0.5, "vCPU_hours": 4.2, "longest_run": "revPBE+D3 relaxation (72 atoms, 90 k-points, spin-polarised, 5 steps): 2.8 min on 16 vCPUs (AMD EPYC)"}], "meta-GGAs": [{"method": "r²SCAN", "program": "dft", "values": {"magnetic order": "ferromagnetic", "net spin moment": 12.0, "spin moment of Eu": 5.98}, "volume_above_measured_percent": 0.0, "vCPU_hours": 8.1, "longest_run": "r²SCAN single point (72 atoms, 48 k-points, spin-polarised): 2.0 min on 16 vCPUs (AMD EPYC)"}, {"method": "r²SCAN+D3", "program": "dft", "values": {"magnetic order": "ferromagnetic", "net spin moment": 12.0, "spin moment of Eu": 5.97}, "volume_above_measured_percent": -1.1, "vCPU_hours": 8.2, "longest_run": "r²SCAN+D3 single point (36 atoms, 96 k-points, spin-polarised): 1.8 min on 16 vCPUs (Intel Xeon)"}, {"method": "r²SCAN+D4", "program": "dft", "values": {"magnetic order": "ferromagnetic", "net spin moment": 12.0, "spin moment of Eu": 5.98}, "volume_above_measured_percent": -0.8, "vCPU_hours": 9.5, "longest_run": "r²SCAN+D4 single point (72 atoms, 48 k-points, spin-polarised): 6.0 min on 16 vCPUs (Intel Xeon)"}, {"method": "r²SCAN+rVV10", "program": "dft", "qualified_as": {"magnetic order": "undecided"}, "values": {"magnetic order": "ferromagnetic", "net spin moment": 12.0, "spin moment of Eu": 5.97}, "volume_above_measured_percent": -1.3, "vCPU_hours": 8.1, "longest_run": "r²SCAN+rVV10 single point (72 atoms, 48 k-points, spin-polarised): 3.1 min on 16 vCPUs (AMD EPYC)"}], "hybrid functionals": [{"method": "B3LYP", "program": "dft", "qualified_as": {"net spin moment": "in its own antiferromagnetic order"}, "values": {"magnetic order": "antiferromagnetic", "net spin moment": 0.0, "spin moment of Eu": 5.91}, "volume_above_measured_percent": 3.1, "vCPU_hours": 27, "longest_run": "B3LYP single point (72 atoms, 2 k-points, spin-polarised): 12 min on 32 vCPUs (AMD EPYC)"}, {"method": "HSE06", "program": "dft", "qualified_as": {"net spin moment": "in its own antiferromagnetic order"}, "values": {"magnetic order": "antiferromagnetic", "net spin moment": 0.0, "spin moment of Eu": 5.9}, "volume_above_measured_percent": -0.5, "vCPU_hours": 22, "longest_run": "HSE06 single point (72 atoms, 2 k-points, spin-polarised): 12 min on 32 vCPUs (AMD EPYC)"}, {"method": "HSE06+D3", "program": "dft", "qualified_as": {"net spin moment": "in its own antiferromagnetic order"}, "values": {"magnetic order": "antiferromagnetic", "net spin moment": 0.0, "spin moment of Eu": 5.89}, "volume_above_measured_percent": -3.5, "vCPU_hours": 28, "longest_run": "HSE06+D3 single point (72 atoms, 2 k-points, spin-polarised): 20 min on 32 vCPUs (Intel Xeon)"}, {"method": "HSEsol", "program": "dft", "qualified_as": {"net spin moment": "in its own antiferromagnetic order"}, "values": {"magnetic order": "antiferromagnetic", "net spin moment": 0.0, "spin moment of Eu": 5.89}, "volume_above_measured_percent": -3.3, "vCPU_hours": 176, "longest_run": "HSEsol relaxation (72 atoms, 2 k-points, spin-polarised, 9 steps): 3.4 h on 32 vCPUs (Intel Xeon)"}, {"method": "PBE0", "program": "dft", "qualified_as": {"net spin moment": "in its own antiferromagnetic order"}, "values": {"magnetic order": "antiferromagnetic", "net spin moment": 0.0, "spin moment of Eu": 5.9}, "volume_above_measured_percent": -0.4, "vCPU_hours": 30, "longest_run": "PBE0 single point (72 atoms, 2 k-points, spin-polarised): 17 min on 32 vCPUs (AMD EPYC)"}, {"method": "r²SCAN0", "program": "dft", "qualified_as": {"net spin moment": "in its own antiferromagnetic order"}, "values": {"magnetic order": "antiferromagnetic", "net spin moment": 0.0, "spin moment of Eu": 5.92}, "volume_above_measured_percent": -1.4, "vCPU_hours": 34, "longest_run": "r²SCAN0 single point (72 atoms, 2 k-points, spin-polarised): 32 min on 32 vCPUs (Intel Xeon)"}, {"method": "r²SCANh", "program": "dft", "qualified_as": {"net spin moment": "in its own antiferromagnetic order"}, "values": {"magnetic order": "antiferromagnetic", "net spin moment": 0.0, "spin moment of Eu": 5.94}, "volume_above_measured_percent": -0.8, "vCPU_hours": 28, "longest_run": "r²SCANh single point (72 atoms, 2 k-points, spin-polarised): 24 min on 32 vCPUs (Intel Xeon)"}]}}